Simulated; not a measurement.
{"material": "amorphous SiO₂/largely crystalline HfO₂ with an oxide layer of 50% B and 50% Ba, at 10.9×10¹⁴ cations/cm²", "family": "thinner and thicker dipole layers between amorphous silica and largely crystalline hafnia", "design": {"dopant": "B", "codopant": "Ba", "share": 50, "cations": 12}, "added_cations_1e14_per_cm2": {"B": 5.44, "Ba": 5.44}, "method": "Learned potentials made this structure. NEP89 quenched the two films, and PET-MAD relaxed them, and then, with every mass set to 25 u, melted the middle of the stack at 5000 K, held it at 3200 K for 4.5 ps, cooled it to 1400 K in 9 ps and then to 100 K, and relaxed it. r²SCAN at 500 eV (PAW, Γ point, dipole correction) then relaxed it for up to 12 steps, towards 0.12 eV/Å. Atoms tagged 0 stayed where the potentials put them, and those tagged 2 moved as one body. The undoped stacks' and crystalline oxides' values were calculated beforehand in the DFT code, with the same PAW files. A threshold shift is the vacuum step of a blank, which is the same stack with a layer of HfO₂, less this stack's. The blank's layer has as many cations as this one. What HSE06 adds to the blank is taken from a blank with eight. No cell was tested for whether bonds still join the silica to the hafnia.", "check_against_measurements": "At this dose the method failed its check. With La, Al and Y, mean shifts from the blank were 0.37 V off, where predicting no shift gives 0.29, though the three came out in the measured order. From the stack with no layer, which wasn't the check's zero, they were 0.20 V off. The measured values were interpolated or scaled from other doses, and the other elements and quantities are unchecked at this one. No measured shift was compared for B. No measured shift was compared for Ba.", "limits": "There is no silicon channel, gate metal or fixed charge, and the layer was put at the interface by hand. The potentials have no explicit long-range electrostatics. PET-MAD's energies favour large dipoles more than r²SCAN's do, so it probably exaggerates differences between layers. The slab's free faces can set its gap. The melt's height is fixed by an assumed volume for each oxide, which the added thickness mostly repeats.", "note": "This is one small glass. Its step scatters from glass to glass by 0.6 to 1.2 V, depending on the layer, so only the mean of many is a prediction. A state's shares are as the DFT code divides it among the atoms, and another division would give other shares.", "zero_of_the_shifts": "The blank only adds HfO₂ to HfO₂, which should shift nothing, yet its vacuum step lies 0.41 ± 0.05 V from that of the stack with no layer, for an unknown cause. So the zero of these shifts is unsure by about that much, and those from the blank were mostly more negative than the measured ones.", "threshold_shift_of_all_cells_V": {"mean": -1.171, "standard_error": 0.091, "cells": 126, "mean_from_the_stack_with_no_layer": -0.758}, "r2SCAN": {"vacuum_step_hafnia_less_silica_eV": -1.065, "slab_gap_eV": 4.123, "highest_filled_state_shares": {"O": 0.93, "Si": 0.0, "Hf": 0.01, "B": 0.02, "Ba": 0.04}, "lowest_empty_state_shares": {"O": 0.4, "Si": 0.0, "Hf": 0.6, "B": 0.0, "Ba": 0.0}, "threshold_shift_V": -0.867, "largest_force_left_eV_per_angstrom": 0.07, "dopants": {"B": {"effective_coordination_number": 2.9, "oxygen_bond_angstrom": 1.374, "share_of_its_oxygens_on_Si": 0.12, "share_of_its_oxygens_on_Hf": 0.53}, "Ba": {"effective_coordination_number": 5.08, "oxygen_bond_angstrom": 2.684, "share_of_its_oxygens_on_Si": 0.42, "share_of_its_oxygens_on_Hf": 0.35}}, "Si_O_Si_bridges": 45, "oxygens_on_one_Si": 6, "O_O_bonds": 0}, "structure_from_the_learned_potentials": {"cell_angstrom": [10.5, 10.5, 30.0], "elements": "O O O Si O Si O Si O O O Si Si O Si O Si O O Si O O O Si Si O O O Si Si O Si O Si O Si O Si O Si O O Si O Si O O O O Si O O O O O O O O O O Si O Si O Si O O O O O Si O O O O O Hf O Hf Hf Hf Hf O O O O Hf O O Hf O O Hf O O Hf O O Hf O O O Hf O O O O Hf O Hf Hf O O O Hf O Hf O Hf O Hf O O Hf O O O O O O O O O O Hf Hf O Hf O Hf O O Hf O O B O B O Ba O O Ba Ba O O B B Ba O O O Ba O B O Ba O B O O", "tags": "000101100101110000010110110111000110101010011011010010101100001101010001111121112211212122222212221121112121221222111212111222212112112122122112111111111111111111111111111", "positions_angstrom": [[5.747, 2.725, 7.513], [1.735, 3.892, 5.545], [0.318, 4.396, 7.691], [6.04, 3.386, 8.928], [6.294, 5.914, 7.374], [3.566, 4.072, 10.482], [2.169, 4.242, 9.689], [0.259, 4.372, 6.064], [9.318, 0.576, 5.283], [3.9, 5.151, 11.653], [5.131, 6.697, 5.278], [9.819, 8.758, 11.504], [0.773, 4.884, 9.179], [0.051, 2.491, 12.085], [8.843, 1.992, 5.943], [10.344, 5.91, 5.661], [7.461, 5.685, 8.476], [9.013, 8.357, 5.923], [1.593, 8.544, 7.647], [5.588, 0.12, 12.931], [6.5, 4.325, 5.322], [5.715, 8.955, 9.667], [9.872, 10.326, 12.054], [5.953, 2.95, 5.924], [1.478, 8.039, 9.19], [6.197, 9.282, 12.208], [3.918, 0.04, 8.51], [10.139, 4.456, 10.269], [9.565, 3.736, 11.624], [4.281, 8.952, 8.868], [9.634, 3.344, 5.453], [9.035, 6.769, 6.125], [1.346, 0.962, 8.316], [2.987, 1.545, 12.23], [7.511, 0.28, 10.453], [6.416, 5.857, 5.744], [0.424, 8.726, 10.236], [2.049, 9.017, 6.164], [5.632, 0.018, 14.54], [10.226, 0.905, 8.346], [7.102, 6.374, 9.847], [4.352, 7.884, 7.616], [3.193, 3.701, 6.273], [1.084, 6.481, 9.177], [6.926, 9.293, 10.722], [0.735, 9.336, 5.307], [3.006, 8.373, 9.799], [2.582, 9.646, 17.54], [9.304, 1.963, 7.512], [7.133, 1.719, 11.084], [8.743, 6.346, 7.698], [9.842, 10.011, 7.62], [6.047, 2.249, 10.054], [4.4, 3.028, 5.36], [8.298, 8.435, 10.943], [3.531, 5.275, 6.754], [4.788, 4.301, 9.423], [1.772, 0.671, 11.492], [7.236, 1.981, 5.608], [2.794, 10.474, 6.272], [9.833, 9.723, 6.019], [7.792, 6.409, 5.17], [0.2, 1.032, 11.366], [8.166, 2.934, 11.284], [3.943, 6.858, 6.38], [10.002, 1.177, 9.91], [7.516, 4.09, 8.792], [10.285, 7.868, 12.727], [2.828, 7.73, 5.567], [3.059, 2.506, 7.395], [2.815, 0.906, 7.625], [4.079, 0.29, 12.37], [0.443, 7.919, 19.198], [3.943, 2.707, 19.157], [8.528, 3.836, 17.222], [0.278, 5.282, 18.751], [0.468, 5.541, 24.4], [7.422, 5.121, 19.235], [9.115, 3.889, 19.275], [0.451, 1.359, 20.668], [2.219, 8.206, 23.295], [7.466, 5.542, 24.4], [0.464, 2.765, 19.215], [9.192, 7.925, 21.121], [7.468, 6.794, 22.816], [5.647, 0.141, 20.946], [9.217, 8.205, 23.298], [5.68, 2.701, 21.142], [7.465, 4.07, 23.012], [5.714, 2.954, 23.302], [0.466, 9.32, 23.012], [9.215, 4.394, 24.827], [7.468, 0.289, 24.406], [7.465, 1.543, 22.824], [4.421, 0.22, 16.448], [0.467, 0.288, 24.406], [5.722, 9.642, 24.828], [2.217, 4.392, 24.83], [2.284, 3.912, 19.316], [2.236, 2.67, 21.14], [7.47, 9.323, 23.009], [5.777, 7.919, 21.148], [7.475, 6.449, 20.749], [7.403, 2.542, 19.229], [5.712, 1.586, 24.778], [9.28, 5.356, 20.836], [2.215, 6.834, 24.768], [0.429, 6.529, 20.669], [5.717, 6.837, 24.77], [3.966, 5.542, 24.398], [5.695, 3.997, 19.425], [3.963, 4.068, 23.01], [9.215, 9.64, 24.83], [9.218, 1.584, 24.778], [2.049, 9.151, 19.425], [6.487, 1.422, 12.554], [5.706, 9.156, 19.529], [2.214, 1.582, 24.781], [9.268, 9.237, 19.483], [5.714, 4.396, 24.824], [3.986, 1.372, 20.69], [2.171, 7.892, 21.164], [4.355, 0.121, 18.786], [2.215, 2.951, 23.305], [0.466, 6.793, 22.815], [3.967, 6.794, 22.815], [2.219, 9.64, 24.825], [2.141, 5.392, 20.714], [9.219, 6.835, 24.772], [9.212, 0.153, 20.98], [2.31, 0.172, 20.726], [0.467, 1.542, 22.823], [5.677, 5.418, 20.978], [3.937, 8.039, 19.295], [9.215, 2.954, 23.304], [3.936, 6.545, 20.677], [3.964, 1.543, 22.823], [5.72, 8.206, 23.296], [6.178, 8.592, 17.398], [3.969, 0.289, 24.406], [3.971, 9.322, 23.012], [9.184, 2.672, 21.1], [7.465, 1.251, 20.75], [0.467, 4.068, 23.013], [6.098, 3.941, 17.295], [4.553, 9.953, 15.28], [7.467, 7.806, 19.159], [3.721, 10.326, 17.565], [8.652, 8.694, 17.346], [4.692, 6.4, 16.293], [0.366, 10.434, 19.137], [7.457, 10.353, 19.16], [6.854, 1.38, 16.941], [9.194, 7.102, 15.182], [3.88, 8.889, 14.904], [4.05, 5.242, 19.051], [7.342, 4.526, 16.889], [7.441, 8.313, 17.797], [1.051, 3.924, 14.503], [0.363, 5.861, 16.36], [1.95, 4.408, 17.339], [3.548, 2.588, 11.117], [2.47, 8.326, 12.799], [9.319, 4.714, 12.845], [0.839, 5.238, 17.428], [2.609, 2.176, 13.612], [6.842, 5.666, 12.089], [7.293, 5.652, 16.128], [3.701, 5.56, 13.022], [2.443, 5.762, 13.47], [4.814, 5.913, 13.698]]}, "structure_after_r2SCAN": {"cell_angstrom": [10.5, 10.5, 30.0], "elements": "O O O Si O Si O Si O O O Si Si O Si O Si O O Si O O O Si Si O O O Si Si O Si O Si O Si O Si O Si O O Si O Si O O O O Si O O O O O O O O O O Si O Si O Si O O O O O Si O O O O O Hf O Hf Hf Hf Hf O O O O Hf O O Hf O O Hf O O Hf O O Hf O O O Hf O O O O Hf O Hf Hf O O O Hf O Hf O Hf O Hf O O Hf O O O O O O O O O O Hf Hf O Hf O Hf O O Hf O O B O B O Ba O O Ba Ba O O B B Ba O O O Ba O B O Ba O B O O", "tags": "000101100101110000010110110111000110101010011011010010101100001101010001111121112211212122222212221121112121221222111212111222212112112122122112111111111111111111111111111", "positions_angstrom": [[5.747, 2.725, 7.513], [1.735, 3.892, 5.545], [0.318, 4.396, 7.691], [6.048, 3.378, 8.929], [6.294, 5.914, 7.374], [3.542, 4.019, 10.422], [2.178, 4.18, 9.586], [0.259, 4.372, 6.064], [9.318, 0.576, 5.283], [3.721, 5.098, 11.606], [5.131, 6.697, 5.278], [9.847, 8.731, 11.41], [0.787, 4.873, 9.166], [0.131, 2.44, 12.051], [8.843, 1.992, 5.943], [10.344, 5.91, 5.661], [7.461, 5.685, 8.476], [9.013, 8.357, 5.923], [1.593, 8.544, 7.647], [5.644, -0.011, 12.796], [6.5, 4.325, 5.322], [5.747, 8.936, 9.567], [9.904, 10.277, 12.036], [5.953, 2.95, 5.924], [1.517, 8.023, 9.176], [6.298, 9.18, 12.08], [3.918, 0.04, 8.51], [10.173, 4.423, 10.261], [9.622, 3.666, 11.6], [4.29, 8.954, 8.85], [9.634, 3.344, 5.453], [9.035, 6.769, 6.125], [1.346, 0.962, 8.316], [3.06, 1.449, 12.114], [7.52, 0.237, 10.306], [6.416, 5.857, 5.744], [0.485, 8.76, 10.189], [2.049, 9.017, 6.164], [5.64, -0.19, 14.393], [10.226, 0.905, 8.346], [7.094, 6.383, 9.836], [4.352, 7.884, 7.616], [3.193, 3.701, 6.273], [1.108, 6.468, 9.195], [6.987, 9.223, 10.584], [0.735, 9.336, 5.307], [3.039, 8.348, 9.784], [2.234, 9.615, 17.105], [9.304, 1.963, 7.512], [7.194, 1.64, 11.022], [8.743, 6.346, 7.698], [9.842, 10.011, 7.62], [6.079, 2.267, 10.074], [4.4, 3.028, 5.36], [8.39, 8.433, 10.744], [3.531, 5.275, 6.754], [4.811, 4.303, 9.43], [1.813, 0.594, 11.416], [7.236, 1.981, 5.608], [2.794, 10.474, 6.272], [9.833, 9.723, 6.019], [7.792, 6.409, 5.17], [0.246, 0.972, 11.341], [8.246, 2.833, 11.247], [3.943, 6.858, 6.38], [10.008, 1.145, 9.908], [7.516, 4.09, 8.792], [10.276, 7.772, 12.588], [2.828, 7.73, 5.567], [3.059, 2.506, 7.395], [2.815, 0.906, 7.625], [4.162, 0.2, 12.188], [0.116, 7.799, 18.797], [3.628, 2.572, 18.771], [8.255, 3.723, 16.872], [0.014, 5.162, 18.41], [0.124, 5.391, 23.999], [7.113, 4.993, 18.859], [8.811, 3.765, 18.93], [0.115, 1.209, 20.269], [1.876, 8.055, 22.894], [7.123, 5.392, 23.999], [0.134, 2.625, 18.829], [8.848, 7.79, 20.715], [7.125, 6.644, 22.415], [5.309, -0.007, 20.565], [8.874, 8.055, 22.897], [5.35, 2.553, 20.744], [7.122, 3.92, 22.611], [5.371, 2.804, 22.901], [0.123, 9.17, 22.611], [8.872, 4.244, 24.426], [7.125, 0.139, 24.005], [7.122, 1.393, 22.423], [4.179, 0.139, 16.108], [0.124, 0.138, 24.005], [5.378, 9.492, 24.426], [1.874, 4.242, 24.428], [1.972, 3.773, 18.987], [1.902, 2.524, 20.742], [7.126, 9.173, 22.608], [5.434, 7.78, 20.735], [7.15, 6.328, 20.345], [7.091, 2.423, 18.858], [5.369, 1.436, 24.377], [8.964, 5.23, 20.455], [1.872, 6.684, 24.366], [0.115, 6.408, 20.275], [5.374, 6.687, 24.369], [3.622, 5.391, 23.997], [5.377, 3.862, 19.041], [3.62, 3.918, 22.609], [8.872, 9.49, 24.429], [8.875, 1.434, 24.377], [1.716, 9.038, 18.999], [6.575, 1.294, 12.492], [5.364, 9.032, 19.131], [1.871, 1.432, 24.38], [8.936, 9.104, 19.085], [5.371, 4.246, 24.423], [3.66, 1.224, 20.296], [1.84, 7.772, 20.747], [3.991, -0.012, 18.429], [1.872, 2.801, 22.904], [0.123, 6.643, 22.414], [3.624, 6.644, 22.413], [1.876, 9.489, 24.424], [1.824, 5.261, 20.37], [8.876, 6.685, 24.371], [8.885, 0.014, 20.582], [1.965, 0.035, 20.315], [0.123, 1.391, 22.422], [5.35, 5.283, 20.574], [3.598, 7.905, 18.863], [8.872, 2.803, 22.902], [3.609, 6.421, 20.274], [3.621, 1.392, 22.422], [5.376, 8.055, 22.894], [5.85, 8.519, 17.007], [3.626, 0.139, 24.004], [3.628, 9.171, 22.61], [8.856, 2.532, 20.714], [7.127, 1.11, 20.359], [0.124, 3.918, 22.612], [5.826, 3.853, 16.934], [4.49, 9.778, 15.06], [7.125, 7.674, 18.74], [3.399, 10.249, 17.178], [8.32, 8.622, 16.962], [4.423, 6.258, 16.048], [0.023, 10.309, 18.72], [7.118, 10.232, 18.783], [6.686, 1.308, 16.556], [8.998, 6.986, 14.888], [3.874, 8.687, 14.671], [3.71, 5.108, 18.671], [7.081, 4.458, 16.575], [7.108, 8.214, 17.395], [1.085, 3.767, 14.416], [0.255, 5.875, 16.068], [1.635, 4.211, 17.001], [3.565, 2.512, 10.99], [2.401, 8.19, 12.686], [9.341, 4.627, 12.822], [0.604, 5.143, 17.108], [2.739, 2.079, 13.506], [6.803, 5.322, 11.972], [7.068, 5.625, 15.893], [3.734, 5.424, 13.007], [2.559, 5.719, 13.611], [4.934, 5.604, 13.576]]}, "run_times": ["melt and quench of 2 cells with the learned potential PET-MAD, 64 runs (171 atoms): 2,115 to 7,243 s each on 4 vCPUs (AMD EPYC, Intel Xeon).", "r²SCAN relaxation, 126 runs (171 atoms): 145 to 894 s each on 16 vCPUs (AMD EPYC, Intel Xeon).", "HSE06 single point, 4 runs (171 atoms): 556 to 896 s each on 16 vCPUs (AMD EPYC, Intel Xeon)."]}